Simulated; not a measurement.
{"fragment": "H", "formula": "H", "covered_by": "Cl*, 3 in the cell, or 3.0 a nm²", "face": "RhAl(110)", "about": "Part of a network of reactions for the thermal atomic layer deposition of RhAl on itself. The slab was cut from the crystal at rev-vdW-DF2's lattice (a = 2.990 Å), and is 6.4 Å thick, with its lowest 50% of atoms held and Al and Rh outermost. In rev-vdW-DF2 it had the lowest surface energy of 8 endings of 5 low-index faces that aren't polar, each in its smallest cell, at chemical potentials midway between those of the film's equilibria with its two neighbouring solids. In rev-vdW-DF2's tests of this slab with Cl, CO and an adatom, a finer k-mesh than the energies' moved an energy of adsorption by up to 0.04 eV (2.3%), a wider cell (where the site was the same) by 0.009 eV (0.5%), and more held layers by 0.06 eV (3.7%), where the percentages are of those energies' mean size.", "method": "Plane-wave PAW DFT in our DFT code. rev-vdW-DF2 made the structures and vibrations, from starts that learned potentials proposed, and r²SCAN+rVV10, optB88-vdW and RPBE are single points on those structures. optB88-vdW is close kin to rev-vdW-DF2, so their agreement shows little. RPBE has no dispersion, so it binds large fragments too weakly, to the slab and to each other. A star marks what is adsorbed. Energies are electronic, with no zero-point energy unless they say so. PET-MAD ran with D3 dispersion. The slab is Al32Rh32, with its lowest 32 atoms held, in a cell of 1.01 nm² by 22.5 Å, with a dipole correction. Its k-mesh is 2×2 shifted for structures and 3×3 for energies, which are extrapolated from a Gaussian smearing of 0.2 eV. Each energy had a search for lower electronic states. rev-vdW-DF2's also tested for a magnet, and the other methods have spin only where it found one. In a bond or a structure the slab's atoms are marked (s) and the layer's (l), and z is from the slab's highest atom under the layer alone. Atoms count as bonded within 1.22 times the sum of their covalent radii plus 0.1 Å, and hollows of different stacking aren't told apart. Wavenumbers are with the slab held still, so by the reduced mass the stretch of a bond to one of its atoms is too low, by up to about half where that atom is much the lighter. The layer is held still too, so the stretch of a heavy atom's bond to one of its light atoms can be several times too low. The layer's copies are spectators, and whatever the equation names is added to them. Every structure has that same count, which stay whole on the slab but are arranged anew, and its energy is taken against the layer alone, as its own search arranged it, which needn't be the lowest way. What is added can squeeze the spectators into the rest of a small cell, which can cost more than on a wide face at this coverage. Only a metal atom that is added, bare or in a complex, may bond to spectators, and not if one of its ligands is their like. Any other bond to one counts as another species, and so as another step. Whether such a layer would form, or last at a process's temperature, isn't tested here.", "the_layer_alone_in_rev-vdW-DF2": {"copies_by_their_bonds": {"Cl to 1 Al and 2 Rh": 3}}, "known_errors": ["Against 9 binding energies of H, O and small molecules on Ru, Rh and Ir, derived from measurements, the mean absolute error was 0.33 eV (29% of the mean size) in rev-vdW-DF2, 0.49 (43%) in r²SCAN+rVV10, 0.33 (29%) in optB88-vdW and 0.29 (25%) in RPBE. In rev-vdW-DF2, all of them were too strong. RPBE's error is mostly that of NH₃ and two alkanes, which it binds too weakly or not at all. In rev-vdW-DF2, 7 differences between them of over 0.2 eV (0.61 on average) were 25% off, and 100% had the right sign. So rev-vdW-DF2 missed our pass mark (0.2 eV and 25%, with differences under 50% off and 85% right in sign). Trends between faces are barely tested. No measured case had a halogen, a precursor or a large ligand, or was on Mo or a compound.", "That check is of clean faces. Among spectators only two values were checked, water's binding among O on Ru and CO's barrier to burning among O on Rh (with 0.44 of a layer, against the measured 0.5), and the mean absolute error was 0.18 eV (20% of the mean size) in rev-vdW-DF2, 0.33 (37%) in r²SCAN+rVV10, 0.18 (21%) in optB88-vdW and 0.27 (30%) in RPBE. These are too few for a pass.", "A lower arrangement may exist. A fragment that is no step's reactant has seldom had such a start.", "Of 161 random states and tops on covered faces, a search twice as long from another seed found one lower by over 0.1 eV for 29 (18%), by 1.12 eV at most, and only a higher one for 25. It found one for 1 of the 2 that had none.", "In 14 random cases with no spin in the narrower cells, VASP's r²SCAN+rVV10 gave the saddles' heights over their two ends within 0.008 eV of this program's on average (1.0% of their mean size), and 0.04 eV at worst."], "search": "The learned potential PET-MAD relaxed 72 starts, and then 32 changes to the lowest. Some were set aside, as it bonded to a spectator (5 starts). Another learned potential relaxed the lowest again. DFT relaxed 5 of the proposed structures.", "reaction": "0.5 H2(g) → H*", "its_energy_eV": {"covered": {"rev-vdW-DF2": -0.53, "r²SCAN+rVV10": -0.68, "optB88-vdW": -0.46, "RPBE": -0.4, "range": "0.28 eV, 54% of their mean size (0.22 eV without RPBE)", "signs": "agree"}, "clean": {"rev-vdW-DF2": -0.49, "r²SCAN+rVV10": -0.6, "optB88-vdW": -0.43, "RPBE": -0.37}}, "rise_from_the_clean_face_eV": {"rev-vdW-DF2": -0.04, "r²SCAN+rVV10": -0.08, "optB88-vdW": -0.03, "RPBE": -0.04, "range": "0.05 eV, of values near zero (0.05 eV without RPBE)", "signs": "too near zero to tell"}, "in_rev-vdW-DF2": {"bonded": "H to 1 Al and 2 Rh", "bonded_on_the_clean_face": "H to 1 Al and 2 Rh", "bonds_to_the_slab_Å": {"H1–Rh(s)": [1.87, 1.87], "H1–Al(s)": [1.99]}, "bader_charge_e": -0.36, "work_function_eV": {"the_layer_alone": 5.12, "with_it": 5.15}, "wavenumbers_cm-1": "552 714 1089", "to_the_nearest_spectators_Å": ["H1–Cl(l) 4.97", "H1–Cl(l) 4.97", "H1–Cl(l) 6.20"], "structure_Å": "H1 0.00 0.00 0.95; Al(s) -1.41 1.00 -0.03; Rh(s) 1.19 0.88 -0.19; Rh(s) -0.43 -1.41 -0.19; Cl(l) 1.33 -4.70 1.83; Cl(l) 4.88 0.31 1.83; Cl(l) 4.58 4.09 1.81"}, "run_times": ["a search for a fragment's layers with the learned potential PET-MAD (80 atoms): 2,173 s on 16 vCPUs (AMD EPYC).", "anneals by molecular dynamics, and relaxations with a learned potential, and not DFT (67 atoms): 84 s on one shared H100.", "relaxations with a learned potential, and not DFT, 2 runs (67 to 68 atoms): 1 to 3 s each on one shared H100.", "rev-vdW-DF2 relaxation of a slab in our DFT code, 10 runs (67 to 68 atoms): 34 to 90 s each on 16 vCPUs (AMD EPYC, Intel Xeon).", "rev-vdW-DF2 single point on a slab in our DFT code, with a search for lower electronic states, 4 runs (67 to 68 atoms): 15 to 220 s each on 16 vCPUs (AMD EPYC).", "a search for a fragment's poses with the learned potential PET-MAD (65 atoms): 48 s on 16 vCPUs (Intel Xeon).", "a search for a fragment's poses among spectators with the learned potential PET-MAD (68 atoms): 107 s on 16 vCPUs (AMD EPYC).", "r²SCAN+rVV10 single point on a slab in our DFT code, with a search for lower electronic states, 2 runs (67 to 68 atoms): 130 to 230 s each on 16 vCPUs (AMD EPYC, Intel Xeon).", "optB88-vdW single point on a slab in our DFT code, with a search for lower electronic states, 2 runs (67 to 68 atoms): 51 to 100 s each on 16 vCPUs (Intel Xeon).", "RPBE single point on a slab in our DFT code, with a search for lower electronic states, 2 runs (67 to 68 atoms): 29 to 41 s each on 16 vCPUs (AMD EPYC, Intel Xeon).", "rev-vdW-DF2 force constants of an adsorbate by finite differences in our DFT code (68 atoms): 76 s on 16 vCPUs (Intel Xeon)."]}